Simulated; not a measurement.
{"formula": "Ba5Sb4", "space_group": "Cmce", "property": "self-trapping of a carrier as a small polaron", "of": {"carrier": "electron"}, "method": {"name": "r²SCAN+rVV10 supercell at one k-point, searched from several distortions in PBEsol, with the carrier's self-interaction avoided by taking its energy from an orbital of the distorted, neutral cell and its forces from a run with a twentieth of it, and corrected for the cell's size", "program": "VASP 6.6.1, with our DFT code for the permittivities, and pydefect 0.10.1 for the correction", "known_error": "In 34 cases in oxides and halides, of which only three were free holes, it agreed with measurement on whether a carrier traps itself."}, "notes": ["The values leave out spin–orbit coupling."], "caution": "The crystal's structure or ground state is in some doubt; see the notes after the results.", "values": {"trapping_energy_eV": null}, "structure": {"cell": {"a": 17.788, "b": 9.055, "c": 9.102}, "sites": [["Ba", "4a", 0, 0, 0], ["Ba", "16g", 0.1462, 0.1697, 0.3342], ["Sb", "8d", 0.1987, 0, 0], ["Sb", "8f", 0, 0.1129, 0.6127]], "relaxed_in": "r²SCAN+rVV10", "starting_structure": "a measured one from the Crystallography Open Database"}, "ground_state": {"method": "r²SCAN+rVV10", "program": "our DFT code", "energy_above_hull_meV_per_atom": 0, "magnetic_order": "none"}, "notes_on_the_results": {"notes": ["The supercell has 54 atoms, and its images lie 12.8 Å apart. In that cell, at one mean-value k-point, away from Γ, VASP relaxed three starting distortions with PBEsol, and then with r²SCAN+rVV10 the lowest that stayed localised. In r²SCAN+rVV10, at that k-point, the undistorted cell's lowest empty orbital is 51% on Ba and 49% on Sb, counting only what lies within spheres about the atoms, which would miss much of it if it is s-like. The electron's level is the energy of the lowest empty orbital of the distorted, neutral cell.", "Self-trapping energy: not settled, since from one starting structure its level reached the other band edge, which a semilocal gap puts too near, and the method can't follow it there. Another starting structure left the electron on a bonded pair of Sb that were 2.91 Å apart, where it gains 0.19 eV over a free one at the conduction-band bottom, so by this method the trapping energy is at least that.", "In that state its level lies 0.47 eV below the conduction-band bottom. These numbers, and the structure below, are only for information and may be wrong.", "The carrier is shared by two Sb that were already bonded, and hold 24% of its orbital each. Their bond lengthens from 2.91 to 3.17 Å. The first Sb's 8 bonds to Ba, of 3.65 to 3.82 Å, change by between −0.13 and +0.01 Å.", "These energies already include pydefect's correction for the cell's small size, mostly for the ions' polarisation beyond it. It lowers the electron's energy by 0.07 eV and deepens its level by 0.14 eV, but those parts depend on the supercell. The correction uses a high-frequency permittivity of 9.7, and a static permittivity of 18 to 20 by axis.", "The remaining notes are on the crystal's structure and ground state.", "In r²SCAN+rVV10, a gap as narrow as this crystal's is often half the real one, or less."]}, "run_times": {"this_property": ["Our DFT code, r²SCAN single point, 2 runs (18 atoms): 23 s (3×3×3 k-mesh) and 34 s (72 k-points) on 4 vCPUs (Intel Xeon).", "Our DFT code, r²SCAN single point with band energies, 2 runs (18 atoms, 36 k-points): 17 s (bands at 52 k-points) and 17 s (bands at 46 k-points) on 16 vCPUs (AMD EPYC).", "Our DFT code, r²SCAN single point with band energies, 2 runs (18 atoms, 36 k-points): 26 s (bands at 7 k-points) and 2.1 min (bands at 33 k-points) on 4 vCPUs (Intel Xeon).", "Our DFT code, r²SCAN DFPT Γ-point phonons, permittivity and Born charges with their ground state (18 atoms, 36 k-points, further k-points of its own for the field's response): 2.6 min on 16 vCPUs (AMD EPYC).", "pydefect, finite-size charge corrections, 2 runs: 2 to 3 s each on 4 vCPUs."]}}